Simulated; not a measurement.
{"film": "Cu", "face": "Cu(111)", "precursor": "[Cu(Me-amd)]2", "co_reactants": ["N2O"], "abbreviations": {"HMe-amd": "N,N'-dimethylacetamidine, C4H10N2", "Me-amd": "N,N'-dimethylacetamidinate, C4H9N2"}, "about": "A calculated cycle of thermal atomic layer deposition (ALD), in growth on one face of the film itself, so it says nothing of nucleation on another material. Its values are calculated, and use a measurement only where they say so. The precursor and the process may never have been tried, and volatility wasn't calculated. * marks an adsorbed species, (g) a gas and (s) a solid. Formulas show which atoms are joined, and no multiple bonds.", "caveat": "In rev-vdW-DF2's tests of this slab with Cl, CO and an adatom, a finer k-mesh than the energies' moved an energy of adsorption by up to 0.02 eV (1.4%), a wider cell (where the site was the same) by 0.03 eV (2.2%), and more held layers by 0.04 eV (3.0%), where the percentages are of those energies' mean size.", "series": ["Thermal ALD on Cu(111) with N2O, in which the metal's precursor changes", "Thermal ALD on Cu(111) from [Cu(Me-amd)]2, in which the co-reactant changes", "Thermal ALD from [Cu(Me-amd)]2 and N2O, in which the film or its face changes"], "conditions": "[Cu(Me-amd)]2 at 10 Pa for 2 s, then N2O at 100 Pa for 10 s, each followed by 5 s in vacuum. Single Cu(Me-amd) units are in equilibrium with larger molecules, which are taken to land as such units with no barrier.", "method": {"slab": "The slab was cut from the crystal at rev-vdW-DF2's lattice (a = 3.608 Å), and is 6.2 Å thick, with its lowest 50% of atoms held.", "dft": "Plane-wave PAW DFT in our DFT code. Each adsorbed fragment and each step was calculated alone on a slab about 11 to 14 Å wide. Learned potentials proposed poses and paths, and rev-vdW-DF2 gave the structures and the adsorbates' harmonic vibrations. r²SCAN+rVV10, optB88-vdW and RPBE are single points on those. optB88-vdW is close kin to rev-vdW-DF2, so their agreement shows little. RPBE has no dispersion, and can leave a molecule unbound on those structures, which acts as a false barrier to its landing, so its kinetics means little for bulky precursors.", "network": "The steps were listed by rule: the loss of each ligand, the scissions of small fragments, chosen transfers of H and of ligands, and the ways to volatile products. A step outside that list may be faster. A metal complex or silane that any of our cycles doses is taken only in the pose in which it lands, even where a step makes it on the face. Some have a form that is lower by 0.2 to about 2 eV, so such a step can be far too slow. A larger ligand breaks down only by the one or two routes that a rough search with the learned potential PET-MAD found easiest, and takes H in one order. That choice matters: for one Ru precursor, adding other cycles' carbon fragments cut the growth 7 to 600 times, and the precursor's own deposition thousands of times.", "rates": "Harmonic transition-state theory, on the adsorbates' own modes less a saddle's lowest, with those under 50 cm⁻¹ raised to that, and ideal gases with their full entropy. There's no tunnelling, and equivalent paths count once. Diffusion and a molecule's landing in its adsorbed state are assumed to have no barrier. An atom joins or leaves a solid, with no barrier, as a bare adatom. On a flat face a lone one usually lies well above the solid, so the last ligand may leave more easily at a real step or island. A metal atom can also do so with one of the face's O, as at a kink, and in a further run with one halogen. Either can give etching, which may or may not be real. Where DFT's layers of a compound film's own elements, or of Al or Zn, gather into islands, atoms also pass straight between those and the solids, which can speed etching as well as growth, though a step's values are a lone adatom's. Other atoms first have to leave theirs.", "simulation": "Our own mean-field rate equations, with 15 sites a nm² and nothing fitted to measurements, ran from the clean face for up to 100 cycles. Residues can go on building up for thousands, so even a growth that isn't marked as still changing may later fall, or stop. By-products never return, one with a metal, Si or B but no C or H leaves no faster than its vapour pressure in that functional allows (where it isn't also a reactant, and the calculated solids and 100 Pa of O2 can make it up; RPBE's is often many powers of ten above the others', and can give false etching), and the face keeps its structure. In a cycle, residues stay on top and block the face, and a solid that their chemical potentials favour is only noted. The precursor was also run by itself, on the steps that all its cycles on this face share, and once more with its metal's carbides, nitrides, oxides and phosphides free to grow and one atomic layer of the film within reach. Any carbon of its own can also become graphite, with no barrier, in a third such run, and in no other. In those three its own O, and its N except on a nitride, are crowded as its other fragments are. No other solid has a surface of its own, so the model can miss the growth of an oxide that ends a real window. The cycles ended sooner only where they repeated exactly, or were very slow to integrate. Any others are marked as still changing if their deposit varied by over 5% plus 0.005 atoms a nm² in the last 30, unless they swing. A swing's mean can depend on the time steps. Bare foreign adatoms that are under 1e-20 a site name no solid, unless the face also holds islands of them, or bare carbon chains.", "crowding": "A fragment's binding weakens as in DFT's layers of it, or of one with the same two or more atoms other than H, and steeply beyond the densest, which a small cell can make too sharp for a large ligand. Any other, and NH3, is raised by the layer's spreading pressure times its van der Waals footprint, and if it's volatile by at most its binding. Any attraction in DFT's layers is left out, unless single atoms gather into islands. A gas with a calculated vapour pressure counts as volatile above 1e-4 Pa, a sharp switch that can itself start or stop the growth. Only this cycle's own layers lend their curves, so another cycle on this face may crowd the same fragment differently. A molecule that may lie on top of the layer takes almost no room, so one that evaporates slowly can pile up past a layer. A metal complex's saddle is raised as its reactants are, and any other by the mean of its two sides. There are no hydrogen bonds between unlike species, so NH3 and H2O are hindered too much. In 5678 of our rev-vdW-DF2 calculations of a fragment or a saddle in a layer of another, made after this rule was chosen, the mean rise was 0.52 eV, and 0.80 eV by this rule, whose mean error was 0.50 eV (77% of the rises' mean size). 40% of those layers were of O, CO, Cl or F, and 75% on pure metals. A full layer can jam, since a step's products need their whole size in it, which can give a false lack of growth. Growth can be very sensitive to those sizes: making one residue 7% smaller cut one cycle's a hundredfold, and giving fragments that differ only in H their own sizes, in place of one, moved some onsets by over 200 K, in several functionals alike. The model also assumes that H crowds only H, that bare metal atoms crowd only each other, that a co-reactant's own O, N, halogen, Si, B, Al or Zn species crowd only each other (but for O beside a halide or oxide precursor), and that all the rest crowd each other. In DFT's layers those groups do crowd each other. The assumption stands in for a real layer's defects and for reactions on top of it, so the groups' amounts can add up to more than a real face holds. One further run has a single group. Where a layer was calculated in two cells, and its lone fragment binds more strongly in the wider one than in the narrower, that gain is left out, as is any smaller repulsion."}, "checks_against_measurements": ["This model missed our pass mark against published processes (70% of each outcome right, and temperatures within 50 K, better than guessing their median and 75% in order). So did an earlier version, whose cases guided its changes. It ran at its own doses, on flat faces, and is fitted to no case, but wasn't built blind to any. Growth counted, self-limited or not, at any temperature that the paper tried, unless one foreign solid stayed favoured. The figures are rev-vdW-DF2's. Its new cases are too few for a pass. Of 6 processes that grew the metal, it grew it in 3, but all of those are just old cases with one more dose. In 6 that grew an oxide or a nitride, it grew no metal, but nothing else either. For 7 precursors, its temperatures of decomposition were a mean 219 K from the published ones (42% of the absolute temperature; +162 K with its sign), or 120 K (23%; +40 K) if their carbon can become graphite, against 85 K for guessing their median. Many of the published ones are only upper bounds, and one is disputed. On the old cases, which are no test of the changes, it grew the metal in 19 of the 24 that did (RPBE in 4, and rev-vdW-DF2 in 2 if every adsorbate crowds every other), and wrongly in 3 of the 11 that didn't. It was off by 78 K (16%; +58 K) in 18 lowest reported temperatures of growth, against 47 K for guessing, and by 267 K (50%; +255 K) in 8 of decomposition, or 126 K (24%; +37 K) with graphite, against 86 K. Temperatures outside 50 to 650 °C count as those ends, and without graphite 9 of the 15 precursors didn't decompose below 650 °C. Most of the processes that grew the metal burn the ligands of Ru, Rh or Ir, and none confirms the model's growth from a chloride, or of a silicide or an aluminide.", "The model also missed our pass mark on published processes for Co, Cu, Ni, Pt, W and four nitrides, with no silicide or aluminide among them. They were listed beforehand, but the model was then changed after runs on closely related cycles, and a few weren't calculated. In rev-vdW-DF2 it grew the metal in 13 of 15 that did (7 if every adsorbate crowds every other, and 4 in RPBE), though two of those were only a Cu precursor's own decomposition. The count stayed at 13 until more of nitrogen's steps were added, which made it 14, but that came after these results had been seen, so the gain is no test. It grew the metal in just 2 of 12 more that had been set aside as poorer tests. It grew a conducting nitride in 2 of 10 that did, and only from 450 °C. Of 28 that gave an oxide, another nitride or nothing, it wrongly grew the conductor in 11 (4 with that crowding), and nothing in 14. With O₂ or O₃ as the only co-reactant, all 12 processes of Co, Cu, Ni and W really gave oxides, but it gave the metal in 7. It was off by a mean 122 K (23% of the absolute temperature; +89 K with its sign) in 11 lowest reported temperatures of growth, most of all on the nitrides, against 79 K for guessing their median. In 11 temperatures of decomposition, many only bounds and none on Cu or Ni, it was off by 264 K (51%; +264 K), or 135 K (26%; +84 K) with graphite, against 66 K. Those figures count as 650 °C the 2 that didn't grow below that, and the 7 that didn't decompose (1 with graphite).", "Against the tabulated enthalpies of 26 whole reactions of 12 precursors (halides, carbonyls and RuO₄), for each molecule of precursor, the mean absolute error was 1.57 eV (47% of the mean size) in rev-vdW-DF2, 1.59 (47%) in r²SCAN+rVV10, 1.94 (57%) in optB88-vdW and 1.76 (52%) in RPBE. Every one was too far uphill in every method, so the methods' spread doesn't show this error. VASP repeated three of them in all but RPBE, and was a further 0.05 to 0.36 eV uphill (2% to 13% of the error). In rev-vdW-DF2, 93 differences between them of over 0.3 eV (5.1 on average) were 15% off, and 95% had the right sign. So rev-vdW-DF2 missed our pass mark (0.5 eV and 15%). For 3 that burn two precursors' ligands, the mean absolute error was 5.53 eV (8.9% of the mean size) in rev-vdW-DF2, 4.46 (7.1%) in r²SCAN+rVV10, 5.67 (9.1%) in optB88-vdW and 4.88 (7.8%) in RPBE. So rev-vdW-DF2 missed our pass mark (the same).", "Against 15 barriers of small molecules on Ru, Rh, Ir and NiAl, derived from measurements (three are those of functionals that match molecular beams, one of them RPBE), the mean absolute error was 0.41 eV (46% of the mean size) in rev-vdW-DF2, 0.50 (55%) in r²SCAN+rVV10, 0.35 (39%) in optB88-vdW and 0.16 (18%) in RPBE. On average rev-vdW-DF2 put the 7 from the gas 0.56 eV (77%) too low, the 5 splittings on the surface 0.29 eV (31%) too low and the 3 recombinations 0.28 eV (22%) too high. In rev-vdW-DF2, 29 differences between them of over 0.2 eV (0.87 on average) were 58% off, and 86% had the right sign. So rev-vdW-DF2 missed our pass mark (0.2 eV and 25%, with differences under 50% off and 85% right in sign). RPBE met it. Trends between faces are barely tested. No measured case had a halogen, a precursor or a large ligand, or was on Mo or a silicide.", "Against 9 binding energies of H, O and small molecules on Ru, Rh and Ir, derived from measurements, the mean absolute error was 0.33 eV (29% of the mean size) in rev-vdW-DF2, 0.49 (43%) in r²SCAN+rVV10, 0.33 (29%) in optB88-vdW and 0.29 (25%) in RPBE. In rev-vdW-DF2, all of them were too strong. RPBE's error is mostly that of NH₃ and two alkanes, which it binds too weakly or not at all. In rev-vdW-DF2, 7 differences between them of over 0.2 eV (0.61 on average) were 25% off, and 100% had the right sign. So rev-vdW-DF2 missed our pass mark (0.2 eV and 25%, with differences under 50% off and 85% right in sign). Trends between faces are barely tested. No measured case had a halogen, a precursor or a large ligand, or was on Mo or a compound."], "this_network": {"fragments": 97, "steps": {"with a saddle": 185, "with no saddle on their lowest proposed path": 2, "with an estimated top": 1}, "layers": 17}, "how_steps_are_given": "Each functional's list is the reaction energy and the barrier (electronic, in eV), and log10 of the rate constant per second at 200, 300 and 400 °C. All are for the bare face, and count from reactants that lie apart, so crowding changes them. A rate is the constant times each reactant's coverage, and a landing's is for one site at its dose's pressure. The bonds and the prefactor are rev-vdW-DF2's, and the prefactor goes with the electronic barrier at 300 °C. The lists of fastest steps rank only scissions, chosen transfers and desorption, and not additions or most other reverse steps, which may be faster.", "cycle": {"simulation": "rev-vdW-DF2's at 125 °C", "outcome": "unlimited growth, with solid C favoured", "its last cycle's balance for each Cu atom, to two figures, without traces but with side reactions, which an endless supply of gas can make huge": "0.5 [Cu(Me-amd)]2(g) + 1.6 N2O(g) → Cu(s) + 0.1 HMe-amd(g) + 0.81 CH3NC(CH3)NCO(g) + 0.081 CH3CN(g) + 0.083 CO2(g) + 0.073 CO(g) + 0.79 H2(g) + 1.6 N2(g) + 0.62 H2O(g)", "route": "One closed route along that cycle's net flows, for one unit of Cu. Others run beside it, so its net reaction needn't be the balance.", "net": {"reaction": "1/2 [Cu(Me-amd)]2(g) + 3/2 N2O(g) → Cu(s) + CH3NC(CH3)NCO(g) + H2(g) + 3/2 N2(g) + 1/2 H2O(g)", "electronic energy, and free energy at 200, 300 and 400 °C with each gas at 1 bar, in eV": {"rev-vdW-DF2": [-2.73, -4.51, -4.82, -5.13], "r²SCAN+rVV10": [-2.92, -4.69, -5.0, -5.31], "optB88-vdW": [-2.83, -4.61, -4.92, -5.23], "RPBE": [-2.95, -4.72, -5.03, -5.34]}, "agreement": "The functionals agree on the sign at 300 °C, where they differ by up to 0.21 eV, or 4% of its mean size.", "by_other_methods": {"about": "Enthalpy at 298 K, partly from measurement. The gases and the solid's free atoms are in each method, in Gaussians, with rev-vdW-DF2's vibrations. The atoms condense by their elements' measured enthalpies of sublimation (CRC Handbook, 2000), and a compound forms from its elements in rev-vdW-DF2. It has no spin–orbit coupling, whose lowering of a heavy atom would put deposition further downhill. No rate or simulation uses it. Against the tabulated enthalpies of 12 reductions of gaseous halides and oxides by H₂, the mean absolute error was 0.46 eV (20% of the mean size) in ωB97M-V, 0.55 (23%) in ωB97M(2) and 0.35 (15%) in CCSD(T). So ωB97M-V missed our pass mark (0.5 eV and 15%). On the 26 reactions by which the slabs' methods were checked, the mean absolute error was 0.72 eV (21% of the mean size) in ωB97M-V, 0.85 (25%) in ωB97M(2) and 0.32 (9.4%) in CCSD(T). On the 3 that burn ligands, the mean absolute error was 1.68 eV (2.7% of the mean size) in ωB97M-V, 1.68 (2.7%) in ωB97M(2) and 0.32 (2.1%) in CCSD(T) (on the 1 that gave a value). No scored case had Rh or Ir.", "enthalpy_at_25_°C_eV": {"CCSD(T)": -3.47, "ωB97M-V": -3.86, "ωB97M(2)": -3.47}}}, "doses": [{"dose": "[Cu(Me-amd)]2", "sum": "1/2 [Cu(Me-amd)]2(g) + 3/2 O* → Cu(s) + CH3NC(CH3)NCO(g) + H2(g) + 1/2 H2O(g)", "steps": [{"step": "[Cu(Me-amd)]2(g) → 2 Cu(Me-amd)*", "times": "1/2", "rev-vdW-DF2": [-1.47, 0.0, 3.7, 3.6, 3.6], "r²SCAN+rVV10": [-2.26, 0.0, 3.7, 3.6, 3.6], "optB88-vdW": [-1.63, 0.0, 3.7, 3.6, 3.6], "RPBE": [0.97, 0.97, -12.7, -10.7, -9.3]}, {"step": "Cu(Me-amd)* → Cu* + Me-amd*", "rev-vdW-DF2": [0.08, 0.15, 11.3, 11.5, 11.7], "r²SCAN+rVV10": [0.14, 0.2, 10.7, 11.0, 11.3], "optB88-vdW": [0.07, 0.13, 11.4, 11.6, 11.8], "RPBE": [-0.04, 0.13, 11.5, 11.7, 11.9], "bonds_at_the_saddle": "Cu–N 2.87 Å", "log10_prefactor": 12.8}, {"step": "Cu* → Cu(s)", "reaction_energy_eV": {"rev-vdW-DF2": -0.81, "r²SCAN+rVV10": -0.97, "optB88-vdW": -0.76, "RPBE": -0.7}}, {"step": "Me-amd* + O* → CH3NC(CH3)NCH2* + OH*", "rev-vdW-DF2": [0.05, 0.86, 4.6, 5.9, 6.9], "r²SCAN+rVV10": [-0.04, 0.98, 3.3, 4.9, 6.0], "optB88-vdW": [0.12, 0.91, 4.1, 5.5, 6.5], "RPBE": [0.27, 0.97, 3.5, 5.0, 6.1], "bonds_at_the_saddle": "C–H 1.45 Å, H–O 1.16 Å", "log10_prefactor": 13.5}, {"step": "2 OH* → H2O* + O*", "times": "1/2", "rev-vdW-DF2": [0.55, 0.55, 8.4, 9.3, 9.9], "r²SCAN+rVV10": [0.78, 0.78, 5.9, 7.5, 8.5], "optB88-vdW": [0.56, 0.56, 8.3, 9.3, 9.8], "RPBE": [0.26, 0.34, 10.2, 10.7, 11.0], "bonds_at_the_saddle": "O–H 1.38 Å, H–O 1.11 Å", "log10_prefactor": 14.2}, {"step": "CH3NC(CH3)NCH2* + O* → CH3NC(CH3)NCH2O*", "rev-vdW-DF2": [-0.73, 0.26, 9.6, 10.1, 10.5], "r²SCAN+rVV10": [-0.62, 0.42, 7.8, 8.7, 9.3], "optB88-vdW": [-0.75, 0.19, 10.2, 10.6, 10.9], "RPBE": [-0.84, 0.2, 10.1, 10.6, 10.9], "bonds_at_the_saddle": "C–O 2.30 Å", "log10_prefactor": 12.3}, {"step": "CH3NC(CH3)NCH2O* → CH3NC(CH3)NCHO* + H*", "rev-vdW-DF2": [-0.34, 0.81, 5.9, 7.2, 8.1], "r²SCAN+rVV10": [-0.35, 0.88, 5.2, 6.6, 7.6], "optB88-vdW": [-0.32, 0.84, 5.6, 7.0, 7.9], "RPBE": [-0.48, 0.8, 6.1, 7.3, 8.2], "bonds_at_the_saddle": "C–H 1.58 Å", "log10_prefactor": 14.4}, {"step": "CH3NC(CH3)NCHO* → CH3NC(CH3)NCO* + H*", "rev-vdW-DF2": [0.73, 1.25, 2.1, 4.2, 5.6], "r²SCAN+rVV10": [0.66, 1.25, 2.2, 4.2, 5.7], "optB88-vdW": [0.81, 1.35, 1.1, 3.3, 4.9], "RPBE": [0.8, 1.33, 1.3, 3.5, 5.1], "bonds_at_the_saddle": "C–H 1.70 Å", "log10_prefactor": 15.2}, {"step": "CH3NC(CH3)NCO* → CH3NC(CH3)NCO(g)", "rev-vdW-DF2": [1.22, 1.22, 5.9, 8.0, 9.5], "r²SCAN+rVV10": [1.67, 1.67, 1.1, 4.1, 6.2], "optB88-vdW": [1.26, 1.26, 5.4, 7.7, 9.2], "RPBE": [-0.22, 0.0, 13.0, 13.1, 13.1], "log10_prefactor": 18.7}, {"step": "H2O* → H2O(g)", "times": "1/2", "rev-vdW-DF2": [0.31, 0.31, 11.7, 12.1, 12.3], "r²SCAN+rVV10": [0.44, 0.44, 10.2, 10.8, 11.3], "optB88-vdW": [0.32, 0.32, 11.5, 11.9, 12.2], "RPBE": [-0.04, 0.0, 13.0, 13.1, 13.1], "log10_prefactor": 14.8}, {"step": "2 H* → H2*", "rev-vdW-DF2": [0.37, 0.91, 4.5, 6.2, 7.4], "r²SCAN+rVV10": [0.67, 1.01, 3.6, 5.4, 6.7], "optB88-vdW": [0.27, 0.94, 4.3, 6.0, 7.2], "RPBE": [0.19, 0.94, 4.3, 6.0, 7.2], "bonds_at_the_saddle": "H–H 1.00 Å", "log10_prefactor": 14.2}, {"step": "H2* → H2(g)", "rev-vdW-DF2": [0.04, 0.04, 11.2, 11.1, 11.0], "r²SCAN+rVV10": [0.05, 0.05, 11.1, 11.1, 11.0], "optB88-vdW": [0.05, 0.05, 11.1, 11.0, 11.0], "RPBE": [-0.02, 0.0, 11.9, 11.6, 11.5], "log10_prefactor": 11.4}]}, {"dose": "N2O", "sum": "3/2 N2O(g) → 3/2 N2(g) + 3/2 O*", "steps": [{"step": "N2O(g) → N2O*", "times": "3/2", "rev-vdW-DF2": [-0.15, 0.0, 5.1, 5.0, 5.0], "r²SCAN+rVV10": [-0.22, 0.0, 5.1, 5.0, 5.0], "optB88-vdW": [-0.2, 0.0, 5.1, 5.0, 5.0], "RPBE": [0.1, 0.1, 2.6, 3.0, 3.3]}, {"step": "N2O* → N2* + O*", "times": "3/2", "rev-vdW-DF2": [-1.95, 0.28, 8.3, 8.7, 9.0], "r²SCAN+rVV10": [-2.28, 0.14, 9.8, 10.0, 10.1], "optB88-vdW": [-2.05, 0.26, 8.5, 8.9, 9.2], "RPBE": [-1.7, 0.76, 3.2, 4.5, 5.4], "bonds_at_the_saddle": "N–O 1.31 Å", "log10_prefactor": 11.2}, {"step": "N2* → N2(g)", "times": "3/2", "rev-vdW-DF2": [0.07, 0.07, 12.5, 12.5, 12.5], "r²SCAN+rVV10": [0.1, 0.1, 12.2, 12.2, 12.2], "optB88-vdW": [0.1, 0.1, 12.2, 12.2, 12.2], "RPBE": [-0.06, 0.0, 13.0, 13.1, 13.1], "log10_prefactor": 13.1}]}]}, "competing_reactions": {"fastest_steps_of_each_reactant_and_ligand": {"Cu(Me-amd)*": [{"step": "Cu(Me-amd)* → Cu* + Me-amd*", "values": "as above"}, {"step": "Cu(Me-amd)* + H* → Cu* + HMe-amd*", "note": "Its top is the highest of several saddles.", "rev-vdW-DF2": [0.05, 0.77, 6.0, 7.3, 8.3], "r²SCAN+rVV10": [0.33, 0.94, 4.1, 5.8, 7.0], "optB88-vdW": [0.02, 0.79, 5.6, 7.1, 8.1], "RPBE": [-0.3, 0.68, 6.8, 8.1, 8.9], "bonds_at_the_saddle": "Cu–N 1.99 Å, N–H 1.57 Å", "log10_prefactor": 14.1}, {"step": "Cu(Me-amd)* + O* → Cu(CH3NC(CH3)NCH2)* + OH*", "rev-vdW-DF2": [0.03, 0.8, 5.9, 7.1, 8.0], "r²SCAN+rVV10": [-0.05, 0.95, 4.2, 5.7, 6.8], "optB88-vdW": [0.13, 0.82, 5.6, 6.9, 7.8], "RPBE": [-0.08, 0.76, 6.3, 7.5, 8.3], "bonds_at_the_saddle": "C–H 1.46 Å, H–O 1.15 Å", "log10_prefactor": 14.1}, {"step": "Cu(Me-amd)* → Cu(Me-amd)(g)", "rev-vdW-DF2": [3.0, 3.0, -11.6, -6.2, -2.5], "r²SCAN+rVV10": [3.62, 3.62, -18.2, -11.6, -7.1], "optB88-vdW": [3.09, 3.09, -12.6, -7.0, -3.2], "RPBE": [1.47, 1.47, 4.7, 7.2, 9.0], "log10_prefactor": 20.2}], "N2O*": [{"step": "N2O* → N2O(g)", "rev-vdW-DF2": [0.15, 0.15, 12.8, 12.9, 13.0], "r²SCAN+rVV10": [0.22, 0.22, 12.1, 12.3, 12.5], "optB88-vdW": [0.2, 0.2, 12.3, 12.5, 12.6], "RPBE": [-0.1, 0.0, 13.0, 13.1, 13.1], "log10_prefactor": 14.3}, {"step": "N2O* → N2* + O*", "values": "as above"}, {"step": "N2O* → NO* + N*", "rev-vdW-DF2": [0.86, 1.39, -3.2, -0.8, 0.9], "r²SCAN+rVV10": [0.58, 1.24, -1.7, 0.4, 2.0], "optB88-vdW": [0.89, 1.41, -3.4, -1.0, 0.8], "RPBE": [1.51, 1.96, -9.3, -5.8, -3.4], "bonds_at_the_saddle": "N–N 2.27 Å", "log10_prefactor": 11.4}], "Me-amd*": [{"step": "Me-amd* + O* → CH3NC(CH3)NCH2* + OH*", "values": "as above"}, {"step": "Me-amd* → CH3NC(CH3)NCH2* + H*", "rev-vdW-DF2": [0.62, 1.21, 1.4, 3.4, 4.8], "r²SCAN+rVV10": [0.46, 1.18, 1.7, 3.6, 5.0], "optB88-vdW": [0.7, 1.29, 0.6, 2.7, 4.2], "RPBE": [0.85, 1.39, -0.5, 1.8, 3.4], "bonds_at_the_saddle": "C–H 1.85 Å", "log10_prefactor": 14.0}]}, "the_precursor_alone": {"about": "One dose and purge of the precursor on the clean face at 400 °C, in rev-vdW-DF2's simulation.", "gases_given_off_less_taken_up_per_nm2": {"CH3NC(CH3)NCH2(g)": 120000, "[Cu(Me-amd)]2(g)": -120000, "HMe-amd(g)": 120000, "H2(g)": 2400, "CH3CHNCH3(g)": 78, "HCN(g)": 76, "CH3NCCH2(g)": 0.046}, "left_on_each_nm2": {"CN*": 2.0}, "one_of_its_routes": "[Cu(Me-amd)]2(g) → 2 Cu(s) + HMe-amd(g) + CH3NC(CH3)NCH2(g)", "steps": [{"step": "[Cu(Me-amd)]2(g) → 2 Cu(Me-amd)*", "values": "as above"}, {"step": "Cu(Me-amd)* → Cu* + Me-amd*", "times": "2", "values": "as above"}, {"step": "Me-amd* → CH3NC(CH3)NCH2* + H*", "values": "as above"}, {"step": "Me-amd* + H* → HMe-amd*", "rev-vdW-DF2": [-0.02, 0.79, 5.1, 6.5, 7.5], "r²SCAN+rVV10": [0.19, 0.92, 3.7, 5.3, 6.5], "optB88-vdW": [-0.05, 0.83, 4.6, 6.1, 7.2], "RPBE": [-0.26, 0.82, 4.7, 6.2, 7.3], "bonds_at_the_saddle": "N–H 1.51 Å", "log10_prefactor": 13.4}, {"step": "HMe-amd* → HMe-amd(g)", "rev-vdW-DF2": [1.0, 1.0, 7.5, 9.1, 10.3], "r²SCAN+rVV10": [1.24, 1.24, 4.8, 7.0, 8.4], "optB88-vdW": [1.09, 1.09, 6.5, 8.3, 9.6], "RPBE": [-0.1, 0.0, 13.0, 13.1, 13.1], "log10_prefactor": 17.9}, {"step": "CH3NC(CH3)NCH2* → CH3NC(CH3)NCH2(g)", "rev-vdW-DF2": [1.54, 1.54, 2.7, 5.4, 7.3], "r²SCAN+rVV10": [2.03, 2.03, -2.5, 1.1, 3.6], "optB88-vdW": [1.55, 1.55, 2.6, 5.3, 7.2], "RPBE": [0.09, 0.09, 13.0, 13.1, 13.1], "log10_prefactor": 19.0}, {"step": "Cu* → Cu(s)", "times": "2", "values": "as above"}]}, "by_thermodynamics": {"about": "Each reactant's most favourable overall reaction by itself or with the film, whatever its rate, among the calculated solids and this network's gases, by rev-vdW-DF2's free energy at 300 °C.", "[Cu(Me-amd)]2": {"reaction": "[Cu(Me-amd)]2(g) → 2 Cu(s) + 7/2 C(s) + 2 N2(g) + 9/2 CH4(g)", "electronic energy, and free energy at 200, 300 and 400 °C with each gas at 1 bar, in eV": {"rev-vdW-DF2": [-3.66, -7.67, -8.4, -9.12], "r²SCAN+rVV10": [-4.01, -8.01, -8.75, -9.47], "optB88-vdW": [-3.77, -7.77, -8.5, -9.22], "RPBE": [-4.33, -8.33, -9.06, -9.79]}, "agreement": "The functionals agree on the sign at 300 °C, where they differ by up to 0.66 eV, or 8% of its mean size."}, "N2O": {"reaction": "2 Cu(s) + N2O(g) → Cu2O(s) + N2(g)", "electronic energy, and free energy at 200, 300 and 400 °C with each gas at 1 bar, in eV": {"rev-vdW-DF2": [-1.69, -1.74, -1.75, -1.75], "r²SCAN+rVV10": [-1.89, -1.95, -1.95, -1.96], "optB88-vdW": [-1.97, -2.03, -2.03, -2.04], "RPBE": [-1.39, -1.45, -1.45, -1.46]}, "agreement": "The functionals agree on the sign at 300 °C, where they differ by up to 0.58 eV, or 32% of its mean size."}}, "decomposition_in_the_gas": {"method": "Single points in Gaussian bases in our DFT code, on PBE0-D3(BJ) structures, for the single steps that a search with the learned potential OrbMol-v2 found likeliest. Saddles have transition-state theory's rates, and bonds that break without one a ceiling, from rejoining at every collision. The rates are for 10 Pa of the vapour in 100 Pa of N2, and are forward ones alone, so less is lost where the products rejoin. Surfaces, chains and routes of several steps aren't counted, and can be far faster. Against 5 measured rates of silanes' and aluminium alkyls' eliminations at high pressure, the rates were off by a mean factor of 18.1 in ωB97M-V, 19.8 in PBE0-D3(BJ) and 86.0 in r²SCAN-D4. As free-energy barriers, in ωB97M-V, 8 differences between them of over 0.2 eV (0.68 on average) were 29% off, and 100% had the right sign. So ωB97M-V missed our pass mark (tenfold, with differences under 50% off and 85% right in sign). No transition metal's rate was checked, nor the slowing at low pressure. These rates aren't in the simulation.", "[Cu(Me-amd)]2": {"fastest_at_400_°C": "Cu(Me-amd) → CuH + CH3NC(CH3)NCH2", "doubts": ["These are the rates of the route through single Cu(Me-amd) alone, and neither the vapour's rate nor a ceiling on it: at 300 °C it's mostly oligomers, which may decompose far faster by themselves."], "log10 of the calculated channels' forward rate per second at 200, 300 and 400 °C": {"ωB97M-V": [-14.0, -7.5, -3.3], "PBE0-D3(BJ)": [-16.1, -9.0, -4.3], "r²SCAN-D4": [-18.1, -10.8, -6.0], "ωB97M(2)": [-18.1, -10.6, -5.7], "CCSD(T)": [-17.8, -10.3, -5.5]}, "notes_on_the_results": {"doubts": ["The splitting of Cu2(Me-amd)2 isn't counted as decomposition. In ωB97M-V, under 0.1% of the formula units in 10 Pa are single Cu(Me-amd) at 100 °C, and under 0.1% at 400 °C. The total lacks their reactions with each other, and the oligomers' own channels."]}}, "N2O": {"fastest_at_400_°C": "N2O → N2 + O", "doubts": ["Some of these results are doubtful; see the notes after them."], "log10 of a ceiling on the calculated channels' forward rate per second at 200, 300 and 400 °C": {"ωB97M-V": [-8.2, -5.2, -3.2], "PBE0-D3(BJ)": [-12.3, -8.5, -5.9], "r²SCAN-D4": [-14.2, -10.2, -7.3], "ωB97M(2)": [-8.5, -5.5, -3.4], "CCSD(T)": [-7.4, -4.6, -2.6]}, "notes_on_the_results": {"doubts": ["The fastest channel, N2O → N2 + O, needs a change of spin, so its real rate may be lower by many powers of ten."]}}}}, "simulated_growth": {"about": "Simulated every 25 °C. Growth is the metal's atoms a nm² in the last cycle, and counts from 0.15. It's unlimited, as in chemical vapour deposition, if it's over 30 or if a dose of the precursor by itself still deposits over a quarter as much after 200 to 1,900 s of it, on the shared steps, which lack any traps or routes that this cycle's add. That deposit may then still be changing, by tenfold or more. What one reactant deposits otherwise is named at about that share, and etching is a net loss of the metal. Such rates assume an endless supply of gas. Self-limited growth needn't be saturated, since the cycle may clear the residues that stop a reactant by itself. A window is where growth is self-limited, the metal's share of the deposit is within 9 at.% of the film's, the precursor doesn't go on depositing with its residues, and no foreign solid is named. One is named only if it's favoured at the end of every dose (in unlimited growth, of the precursor's), among the elements and the incomplete set of compounds, nearly all binary, that were calculated. The face also has to hold over one atom a nm² of each of its foreign elements, even if only in whole ligands, so a solid may be favoured within a window too. Of several, the one that gains most for each of its atoms is named, though another may be more stable. All four functionals put every checked deposition from a halide, a carbonyl or RuO4 too far uphill, by about half of its enthalpy's mean size, so a lack of growth, or etching, may be false even where they agree.", "doubt": "As the precursor lands, a ligand already lets go of much of its hold on the metal, so its binding includes that, and its first barriers aren't those of the whole molecule. Whether a search finds such a form is partly chance, and can make similar precursors' binding differ by over 2 eV. The precursor's carbon has no sink in the model's main runs, so any that stays shuts the face, and limits the growth by assumption. A lack of deposition by the precursor alone, or a window's upper end, is therefore no sign that it's stable. In the other limit, if its carbon can also become graphite with no barrier, which may be too easy, the precursor alone first goes on depositing at 125 °C in rev-vdW-DF2. Only bare C atoms and chains become graphite, so any other fragments can jam the face, and delay that by over 100 K. Near or below the simulated amounts of N* and O*, DFT's layers rebuild the face or react, so their saturation is unsure, and a real face may go on reacting.", "rev-vdW-DF2": {"outcomes": {"50 °C": "no growth of Cu", "75 to 100 °C": "no growth of Cu, with solid C favoured", "125 to 175 °C": "unlimited growth, with solid C favoured", "200 to 375 °C": "unlimited growth", "400 to 525 °C": "unlimited growth, with solid C favoured", "550 to 650 °C": "unlimited growth"}, "°C": [100, 150, 200, 250, 300, 350, 400], "Cu in a cycle": [0.04, 18, 150, 2300, 23000, 120000, 240000], "Cu from the precursor alone, with no sink for its carbon": [0.11, 6.2, 170, 2400, 23000, 120000, 240000], "Cu from the precursor alone, if its residues can form solids, and its carbon graphite, with no barrier": [0.11, 6.2, 170, 2400, 23000, 120000, 240000], "still_changing_in_the_last_cycle": "75, 125 and 175 to 200 °C", "earlier_cycles_that_did_grow_where_the_last_doesn't,_if_ten_or_more": {"75 °C": 31, "100 °C": 17}, "C left in broken ligands by its first dose": [0.28, 2.1, 1.2, 0.32, 0.34, 1.1, 2.0], "at_100_°C_where_the_cycles_give_no_growth": {"left_on_each_nm2": {"NCO*": 10, "O*": 3.4, "N*": 1.5}, "most_limiting_step": "CH3NC(CH3)NCHO* → CH3NC(CH3)NCO* + H*, in the dose and purge of [Cu(Me-amd)]2. Its barrier on the bare face is 1.25 eV. Made ten times faster both ways, it raises the growth a few cycles later from 0.04 to 0.11, the most of 2 tried that pile up no residue. Over the last 20 of 200 more cycles the mean growth is 0.083 with that haste, and 0.032 without."}}, "r²SCAN+rVV10": {"outcomes": {"50 °C": "no growth of Cu, with solid CuO favoured", "75 to 125 °C": "no growth of Cu, with solid C favoured", "150 to 225 °C": "unlimited growth, with solid C favoured", "250 to 350 °C": "unlimited growth", "375 to 650 °C": "unlimited growth, with solid C favoured"}, "°C": [100, 150, 200, 250, 300, 350, 400], "Cu in a cycle": [0.005, 0.37, 71, 1700, 32000, 140000, 240000], "Cu from the precursor alone, with no sink for its carbon": [1.7, 37, 81, 1800, 33000, 170000, 240000], "Cu from the precursor alone, if its residues can form solids, and its carbon graphite, with no barrier": [1.7, 37, 81, 1800, 33000, 170000, 240000], "still_changing_in_the_last_cycle": "150 to 175 °C", "earlier_cycles_that_did_grow_where_the_last_doesn't,_if_ten_or_more": {"75 °C": 10, "125 °C": 11}, "C left in broken ligands by its first dose": [0.32, 1.7, 4.7, 1.5, 1.5, 2.0, 4.1], "at_125_°C_where_the_cycles_give_no_growth": {"left_on_each_nm2": {"NCO*": 10, "O*": 3.9, "N*": 1.8}, "most_limiting_step": "CH3NC(CH3)NCHO* → CH3NC(CH3)NCO* + H*, in the dose and purge of [Cu(Me-amd)]2. Its barrier on the bare face is 1.25 eV. Made ten times faster both ways, it raises the growth a few cycles later from 0.057 to 0.16, the most of 1 tried that pile up no residue. Over the last 20 of 200 more cycles the mean growth is 0.13 with that haste, and 0.034 without."}}, "optB88-vdW": {"outcomes": {"50 °C": "no growth of Cu, with solid Cu2O favoured", "75 to 125 °C": "no growth of Cu, with solid C favoured", "150 to 175 °C": "unlimited growth, with solid C favoured", "200 to 400 °C": "unlimited growth", "425 to 500 °C": "unlimited growth, with solid C favoured", "525 to 650 °C": "unlimited growth"}, "°C": [100, 150, 200, 250, 300, 350, 400], "Cu in a cycle": [0.038, 0.39, 37, 500, 5600, 36000, 160000], "Cu from the precursor alone, with no sink for its carbon": [0.13, 1.8, 30, 490, 5600, 36000, 160000], "Cu from the precursor alone, if its residues can form solids, and its carbon graphite, with no barrier": [0.13, 1.8, 30, 490, 5600, 36000, 160000], "still_changing_in_the_last_cycle": "100 to 175 and 225 °C", "earlier_cycles_that_did_grow_where_the_last_doesn't,_if_ten_or_more": {"100 °C": 22, "125 °C": 52}, "C left in broken ligands by its first dose": [0, 0.39, 0.29, 0.1, 0.036, 0.19, 0.43], "at_125_°C_where_the_cycles_give_no_growth": {"left_on_each_nm2": {"NCO*": 10, "N*": 6.7}, "most_limiting_step": "N2O* → N2* + O*, in the dose and purge of N2O. Its barrier on the bare face is 0.26 eV. Made ten times faster both ways, it raises the growth a few cycles later from 0.021 to 0.048, the most of 27 tried that pile up no residue. Over the last 20 of 200 more cycles the mean growth is 0.06 with that haste, and 0.015 without."}}, "RPBE": {"outcomes": {"50 to 400 °C": "no growth of Cu", "425 to 650 °C": "unlimited growth"}, "°C": [100, 150, 200, 250, 300, 350, 400], "Cu in a cycle": [0, 0, 0, 0, 0, 0.012, 0.12], "Cu from the precursor alone, with no sink for its carbon": [0, 0, 0, 0, 0, 0.012, 0.12], "Cu from the precursor alone, if its residues can form solids, and its carbon graphite, with no barrier": [0, 0, 0, 0, 0, 0.012, 0.12], "C left in broken ligands by its first dose": [0, 0, 0, 0, 0, 0, 0], "at_400_°C_where_the_cycles_give_no_growth": {"left_on_each_nm2": {}, "most_limiting_step": "Cu(Me-amd)(g) → Cu(Me-amd)*, in the dose and purge of [Cu(Me-amd)]2. Its barrier on the bare face is 0.00 eV. Made ten times faster both ways, it raises the growth a few cycles later from 0.12 to 0.35, the most of 8 tried that pile up no residue. Over the last 20 of 200 more cycles the mean growth is 0.35 with that haste, and 0.12 without."}}, "rev-vdW-DF2, if every adsorbate crowds every other": {"50 to 75 °C": "no growth of Cu", "100 °C": "no growth of Cu, with solid C favoured", "125 °C": "unlimited growth, with solid C favoured", "150 to 175 °C": "no growth of Cu, with solid Cu2O favoured", "200 to 325 °C": "no growth of Cu, with solid CuO favoured", "350 to 500 °C": "no growth of Cu, with solid Cu2O favoured", "525 °C": "unlimited growth, with solid C favoured", "550 to 650 °C": "unlimited growth"}}, "one_simulated_cycle": {"about": "Cycle 100 of rev-vdW-DF2's simulation at 125 °C, on each nm². Only the largest amounts are given.", "doses": [{"dose": "[Cu(Me-amd)]2", "gases_given_off_less_taken_up": {"CH3NC(CH3)NCO(g)": 0.24, "H2(g)": 0.23, "H2O(g)": 0.18, "[Cu(Me-amd)]2(g)": -0.15, "HMe-amd(g)": 0.031, "CH3CN(g)": 0.024, "CO(g)": 0.022}, "left_after_its_purge": {"NCO*": 10, "N*": 4.6, "O*": 0.59}}, {"dose": "N2O", "gases_given_off_less_taken_up": {"N2(g)": 0.48, "N2O(g)": -0.48, "CO2(g)": 0.02}, "left_after_its_purge": {"NCO*": 10, "N*": 4.6, "O*": 1.1}}], "atoms_still_piling_up_in_each_cycle": {"N": 0.024}}, "simulated_window_up_to_400_°C": {"rev-vdW-DF2": "none", "r²SCAN+rVV10": "none", "optB88-vdW": "none", "RPBE": "none", "agreement": "No functional has one.", "rev-vdW-DF2, if every adsorbate crowds every other": "none"}}